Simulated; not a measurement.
{"formula": "TbMn2Ge2", "space_group": "I4/mmm", "property": "magnetic moments under pressure", "method": {"name": "r²SCAN, from cells of slightly less and more volume with the shape and atoms relaxed, at 0 K", "program": "our DFT code", "known_error": "In our tests of r²SCAN on three strongly magnetic metals, the net moment's fall with pressure was within 12% of the measured one in two of them, but three times too small in YFe₂, and in 29 crystals whose d ln m/d ln V was 1 or more, another meta-GGA found no magnetic order in half, and typically differed by a factor of two in the rest; none of those tests used our PAW files with 4f in the core."}, "notes": ["r²SCAN can give V, Cr or Mn moments that are too large, or that the real metal lacks, and may then make it far too soft. In one test, on ten metals in which a third or more of the atoms were of those elements and had at least 1 μB, three bulk moduli were 24 to 43% below the measured ones, and the rest within 18%.", "The remaining notes are on the crystal's structure and ground state.", "Tb is calculated as trivalent, with its 4f electrons held in the core, so their moment and levels are left out. Its PAW file is pslibrary's, regenerated with an added f projector that was set by agreement with VASP.", "r²SCAN can give a metal moments that are too large, or that the real one lacks, and can choose the wrong order.", "r²SCAN's large moments on Mn made several metals' volumes over 5% too large in our tests."], "caution": "The crystal's structure or ground state is in some doubt; see the notes after the results.", "values": {"log_moment_slope_with_log_volume": 0.69, "hydrostatic_bulk_modulus_GPa": 85.8}, "structure": {"cell": {"a": 4.081, "c": 10.872}, "sites": [["Tb", "2a", 0, 0, 0], ["Mn", "4d", 0, 0.5, 0.25], ["Ge", "4e", 0, 0, 0.3843]], "relaxed_in": "r²SCAN", "starting_structure": "a calculated one from the Materials Project"}, "ground_state": {"method": "r²SCAN", "program": "our DFT code", "energy_above_hull_meV_per_atom": 0, "magnetic_order_without_4f_moments": "antiferromagnetic"}, "notes_on_the_results": {"notes": ["With 2% less and more volume (steps of 0.02 in ln V), and the shape and atoms relaxed, in the same magnetic order, the pressure changes by +1.79 and −1.64 GPa, which is a bulk modulus of 85.8 GPa. Each 1% of volume changes a by 0.33% and c by 0.33%.", "The integral of the spin density's size, which is 1.62 μB per atom, changes by −1.42% when squeezed and by +1.35% when stretched, so d ln m/d ln V is 0.69.", "The remaining notes are on the crystal's structure and ground state.", "In its magnetic order, a distortion shifts atoms by up to 0.03 Å, which is averaged out in the structure that is given."]}, "run_times": {"this_property": ["Our DFT code, r²SCAN relaxation in a fixed cell, 5 runs (20 atoms, 288 k-points, spin-polarised): from 54 s (1 step) to 1.9 min (5 steps) on 16 vCPUs (AMD EPYC), summing to 6.7 min."]}}